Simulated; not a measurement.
{"formula": "AmAsO4", "space_group": "I4_1/a", "property": "effective masses", "method": {"name": "r²SCAN without spin–orbit coupling or phonons, as the bare bands' conductivity masses, averaged over each edge's carriers at 300 K", "program": "The DFT code and BoltzTraP2 26.3.1"}, "notes": ["A carrier's mass is the harmonic mean over directions.", "The distance to the next band is the least at one k-point, among the states within 0.1 eV of the edge.", "The moments are held in their order, which a real crystal may have lost at 300 K. Another order, even of nearly the same energy, can halve or double a heavy mass.", "Values are capped at 50 mₑ. A heavier mass is only rough, and the interpolation's noise can make it far too light.", "In reality an actinide's 5f bands are much changed by spin–orbit coupling and by correlation, which are left out, so the figures for any edge that is made of them are only a rough guide.", "Coordinates of k are in the reciprocal axes of the conventional cell.", "The remaining notes are on the crystal's structure and ground state.", "Nearly all the compounds of Am from which the hull is built are copies of like elements' compounds, so a missing competing phase is likelier than usual.", "A partly filled 5f shell has several states in r²SCAN, and a calculation can end in one that is up to 0.1 eV per atom above the lowest, with another gap and another ranking of the magnetic orders. In our tests against measurement, r²SCAN bound trivalent americium too weakly, by about 0.8 eV for each Am atom, and tetravalent by 0.4. So it can make americium divalent where it really isn't.", "The ground state's moments on americium are the spins alone, without the orbital moments that spin–orbit coupling brings. In trivalent americium, the usual kind, the orbital moment cancels the spin, so americium may really have no moment.", "r²SCAN puts the filled 5f levels of americium too high and the empty ones too low, so the real gap may be much wider than r²SCAN's, as it was by 1.5 to 2 eV in our tests of three dioxides.", "The ground state's two gaps alone don't show whether spin–orbit coupling has inverted the bands.", "With spin–orbit coupling a gap in r²SCAN is usually too narrow, unless the bands are inverted, so it needn't be nearer the real one than the gap without.", "r²SCAN can choose the wrong magnetic order, or give one to a crystal that really has none."], "caution": "Some of these results are doubtful; see the notes after them.", "values": {"electron_mass_mₑ": 13, "electron_masses_by_direction_mₑ": {"in the ab plane": 10, "along c": 36}, "electron_density_of_states_mass_mₑ": 11, "effective_density_of_conduction_states_at_300_K_per_cm3": 8.8e+20, "conduction_bottom_at": "Γ", "distance_to_the_next_conduction_band_of_its_spin_eV": 2.09, "hole_mass_mₑ": "over 50", "hole_masses_by_direction_mₑ": {"in the ab plane": "over 50", "along c": "over 50"}, "hole_density_of_states_mass_mₑ": 41, "effective_density_of_valence_states_at_300_K_per_cm3": 6.5e+21, "valence_top_at": "zone-boundary point k = (0.5, 0.5, 0)", "distance_to_the_next_valence_band_of_its_spin_eV": 0.0}, "structure": {"origin_choice": 2, "cell": {"a": 5.124, "c": 11.502}, "sites": [["Am", "4a", 0, 0.25, 0.125], ["As", "4b", 0, 0.25, 0.625], ["O", "16f", 0.1376, 0.0059, 0.704]], "relaxed_in": "r²SCAN", "starting_structure": "a guess, made by putting other elements into another crystal's structure, with its cell estimated from like compounds, by learned potentials and a fit to DFT's volumes"}, "ground_state": {"method": "r²SCAN", "program": "dft", "energy_above_hull_meV_per_atom": 0, "magnetic_order": "antiferromagnetic"}, "notes_on_the_results": {"notes": ["Spin–orbit coupling, which is left out, takes much of r²SCAN's gap, so the real masses may be far from these, and even several times lighter.", "Holes, whose edge lies at the zone-boundary point k = (0.5, 0.5, 0): 72 mₑ in the ab plane and 150 along c, with a harmonic mean of 87. Their density-of-states mass, with all bands and valleys, is 40.8 mₑ. At the edge's own wavevector, the next band of its spin lies 0.08 eV lower. Among the states within 0.1 eV of the edge, that vertical distance falls to zero.", "The gap of these bands, 0.76 eV, is well under HSE06's, 3.56, so their edges may be other states than the real ones, or have other shapes."], "on_the_method": {"known_error": "We have no test on magnets or on bands as narrow as its electrons' and holes', whose masses depend strongly on the functional, and whose real carriers often hop as small polarons."}}, "run_times": {"this_property": ["r²SCAN single point with band energies, 4 runs (12 atoms, 256 k-points, spin-polarised): from 39 s (bands at 67 k-points) to 93 s (bands at 320 k-points) on 16 vCPUs (Intel Xeon), summing to 4.2 min.", "BoltzTraP2, band interpolation and Boltzmann transport (12 atoms, 8 bands, 85 irreducible k-points): 5 s on 4 vCPUs (AMD EPYC).", "Together these used 67 vCPU-minutes."]}}